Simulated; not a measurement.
{"formula": "BiB3O6", "space_group": "C2", "property": "the elastic constants, and the bulk, shear and Young's moduli, in a hybrid", "method": {"name": "small strains in a hybrid, starting from the crystal as relaxed in HSEsol", "program": "dft", "run_in": "HSEsol", "as_run": ["The DFT code strained the relaxed crystal in HSEsol. Its stresses are corrected for a coarse k-mesh by runs of r²SCAN."], "by_quantity": ["bulk modulus: HSEsol, Hill's mean"], "in_general": "The crystal is strained slightly along each independent direction, in the hybrid that relaxed it and its own magnetic order. Each cell's atoms are relaxed on a coarse k-mesh, and r²SCAN's change of stress on a fine one corrects for that, except in a magnetic or correlated insulator, or where a strain nearly closes r²SCAN's gap. The moduli are Hill's means at 0 K. The DFT code relaxes the crystal and each strained cell's atoms, and gives the stresses. Our own scripts combine them and fit the constants."}, "notes": ["The DFT code strained the relaxed crystal in HSEsol. Its stresses are corrected for a coarse k-mesh by runs of r²SCAN."], "caution": "Some of these results are doubtful; see the notes after them.", "values": {"bulk_modulus_in_GPa": 51, "shear_modulus_in_GPa": 30, "Young's_modulus_in_GPa": 76}, "structure": {"cell": {"a": 6.981, "b": 5.157, "c": 6.513, "beta": 105.25}, "sites": [["Bi", "2a", 0, 0, 0], ["B", "2b", 0, 0.7301, 0.5], ["B", "4c", 0.2495, 0.5698, 0.3052], ["O", "4c", 0.0921, 0.9007, 0.6833], ["O", "4c", 0.1508, 0.568, 0.4548], ["O", "4c", 0.2086, 0.7095, 0.1215]], "relaxed_in": "HSEsol", "starting_structure": "a measured one from the Crystallography Open Database"}, "notes_on_the_results": {"notes": ["Elastic constants in GPa (atoms relaxed under strains of about 1%, x along a and y in the plane of a and b): C₁₁ = 209, C₁₂ = 68.7, C₁₃ = 66.7, C₂₂ = 45.5, C₂₃ = 8.3, C₃₃ = 134, C₄₄ = 10.2, C₅₅ = 81.1, C₆₆ = 72.8, C₁₅ = −63.1, C₂₅ = 7.3, C₃₅ = −65.6, C₄₆ = −10.1.", "A polycrystal, by Hill's mean: bulk modulus 50.7 GPa, shear modulus 30.2 GPa, Young's modulus 75.6 GPa, Poisson's ratio 0.25. The crystal is so anisotropic that the mean is only a rough guide, since Reuss's and Voigt's bounds put the bulk modulus between 26.3 and 75.2 GPa and the shear modulus between 11.3 and 49.2 GPa.", "Held at the hybrid's lattice and not its own, and with its atoms relaxed, r²SCAN gives a bulk modulus of 52.5 GPa and a shear modulus of 29.4 GPa."]}, "run_times": {"this_calculation": ["r²SCAN relaxation in a fixed cell for the elastic constants, 9 runs (10 atoms, 192 k-points): from 8 s to 40 s (both of those: 6 steps) on 16 vCPUs, summing to 2.6 min.", "HSEsol relaxation in a fixed cell for the elastic constants, 8 runs (10 atoms, 30 k-points): from 53 s to 3.5 min (both of those: 5 steps) on 16 vCPUs, summing to 15 min.", "r²SCAN single point for the elastic constants, 16 runs (10 atoms): from 3 s (30 k-points) to 14 s (192 k-points) on 4 vCPUs (AMD EPYC), summing to 1.9 min.", "Together these used 4.8 vCPU-hours."]}}